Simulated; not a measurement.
{"formula": "Sr2TmNbO6", "space_group": "Imm2", "property": "Bader charges", "method": {"name": "r²SCAN, with Bader's analysis of the density", "program": "our DFT code", "known_error": "In our tests on ten compounds of lanthanides with 4f in the core, our DFT code's charge on the lanthanide was 0.03 to 0.08 e higher than VASP's, and no other element's differed by more."}, "notes": ["A Bader charge is not an oxidation state: in a salt it's usually smaller, and in an alloy it also counts how the atoms share the space.", "Our own script averages the atoms' charges, and gives any maximum of the density on a bond between two like atoms of a non-metal or metalloid to those atoms.", "The remaining notes are on the crystal's structure and ground state.", "Tm is calculated as trivalent, with its 4f electrons held in the core, so their moment and levels are left out. Its PAW file is pslibrary's, regenerated with an added f projector that was set by agreement with VASP.", "Tm's empty 4f level may really lie below the conduction band, and narrow the gap.", "The gap in r²SCAN is usually too narrow, unless a real 4f level lies inside it."], "structure": {"cell": {"a": 5.847, "b": 8.267, "c": 5.883}, "sites": [["Sr", "4d", 0, 0.2506, 0], ["Tm", "2a", 0, 0, 0.4759], ["Nb", "2b", 0, 0.5, 0.4731], ["O", "4c", 0.2538, 0, 0.1974], ["O", "4c", 0.2684, 0, 0.7201], ["O", "4d", 0, 0.2611, 0.4546]], "relaxed_in": "r²SCAN", "starting_structure": "a calculated one from the Materials Project"}, "values": {"mean_charges_e": {"Sr": 1.65, "Tm": 2.16, "Nb": 2.88, "O": -1.39}, "mean_basin_volumes_Å3": {"Sr": 17.6, "Tm": 11.5, "Nb": 8.6, "O": 14.5}}, "ground_state": {"method": "r²SCAN", "program": "our DFT code", "energy_above_hull_meV_per_atom": 53, "magnetic_order_without_4f_moments": "none"}, "notes_on_the_results": {"notes": ["The remaining notes are on the crystal's structure and ground state.", "The crystal's relaxation began in space group Pnn2 with 20 atoms in the primitive cell, and ended within 0.03 Å of the higher symmetry of space group Imm2.", "The crystal lies 53 meV per atom above another structure of this formula, one built by analogy with a form of Sr₂LuNbO₆, in space group P2_1/c."]}, "run_times": {"this_property": ["Our DFT code, r²SCAN single point with Bader charges (10 atoms, 300 k-points): 24 s on 4 vCPUs (AMD EPYC)."]}}